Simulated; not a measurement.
{"formula": "In2Cr2F7", "space_group": "Cmmm", "property": "orbital make-up of the electronic states", "method": {"name": "r²SCAN+U (U = 1 eV on Cr), with Löwdin's projections of the states", "program": "our DFT code", "known_error": "In our tests on eleven compounds of Cr to Ni, VASP's U, which acts on other orbitals than our DFT code's, gave the d states 1 to 9 points more of the valence edge, in one made the lowest empty state another band's, and moved the d states' centre up by up to 0.4 eV and the anion's p down by up to 0.6 in the five where those were compared, while another choice of orbitals often changes a share by 10 to 60% of itself."}, "notes": ["Our DFT code projects the states on free atoms' orbitals, made orthogonal by Löwdin's method, and our own script averages over energy, so counts and shares are approximate.", "A shell's centre is the mean energy of the middle 80% of its filled states, over all its element's atoms, and its marks are the means around their 10% and 90% points. Its count includes its share of the bonds, so a formally empty shell has one too.", "What a shell has below the lowest energy that is counted, as in the 2s bands of N, O and F, is left out, so its count can be short.", "Energies are from the Fermi level, and states are counted down to −12 eV, or −17 for In 5s. A shell may have gaps between its marks, so its centre is a mean and needn't be a level. Weight in a distant band can pull a mark far out, and the centre too.", "The U lowers the filled states of the shell that it acts on and raises the empty ones, so these figures depend on its size.", "Densities of states are of both spins, and are converged to about 5%, except beside narrow peaks and in dips. Those at the Fermi level are averaged over about 0.1 eV, so beside a steep edge they take in its tail.", "The rest of the states lies in shells that aren't named, such as most elements' outer s, or in no orbital, as between the atoms. Most metals' empty p shells aren't projected on, so their neighbours' counts and shares take in part of that weight.", "These states are calculated without spin–orbit coupling, which would split In 5p.", "The remaining notes are on the crystal's structure and ground state.", "r²SCAN+U can choose the wrong magnetic order, or give one to a crystal that really has none."], "caution": "The crystal's structure or ground state is in some doubt; see the notes after the results.", "structure": {"cell": {"a": 6.42, "b": 8.757, "c": 5.478}, "sites": [["In", "4g", 0.2752, 0, 0], ["Cr", "4j", 0, 0.2437, 0.5], ["F", "2c", 0.5, 0, 0.5], ["F", "4k", 0, 0, 0.244], ["F", "8m", 0.25, 0.25, 0.2644]], "relaxed_in": "r²SCAN+U (U = 1 eV on Cr)", "starting_structure": "a calculated one from the Alexandria database"}, "values": {"filled_shells": {"In 5s": {"electrons_per_atom": 1.2, "centre_eV": -4.33, "lower_mark_eV": -8.7, "upper_mark_eV": -0.2}, "In 5p": {"electrons_per_atom": 0.7, "centre_eV": -5.77, "lower_mark_eV": -8.0, "upper_mark_eV": -2.5}, "Cr 3d": {"electrons_per_atom": 4.3, "centre_eV": -2.35, "lower_mark_eV": -7.0, "upper_mark_eV": -0.7}, "F 2p": {"electrons_per_atom": 5.6, "centre_eV": -6.74, "lower_mark_eV": -8.2, "upper_mark_eV": -4.9}}, "states_at_the_fermi_level_per_eV_per_atom": 0.15, "mean_states_per_eV_per_atom_in_ranges_from_the_fermi_level": {"−1.5 to 0 eV": 0.18, "−0.3 to 0 eV": 0.19, "0 to 0.3 eV": 0.16, "0 to 1.5 eV": 0.18}, "shares_at_the_fermi_level_percent": {"In 5s": 66, "F 2p": 18, "Cr 3d": 6, "In 5p": 5, "the rest": 5}, "states_at_the_fermi_level_per_eV_per_atom_of_its_element": {"In 5s": 0.54, "In 5p": 0.04, "Cr 3d": 0.052, "F 2p": 0.041}}, "ground_state": {"method": "r²SCAN+U", "program": "our DFT code", "energy_above_hull_meV_per_atom": 197, "magnetic_order": "antiferromagnetic"}, "notes_on_the_results": {"notes": ["Within 1.5 eV of the Fermi level the density of states, per eV and atom and averaged over about 0.1 eV, is highest (0.92) at −0.75 eV. It stays above half of that from −0.83 to −0.68 eV. Unaveraged, it is under 0.002, as in a gap or a very light band, from about −1.73 to −0.83 eV.", "The remaining notes are on the crystal's structure and ground state.", "The electrons with a U may settle in several states, and this is the lowest that a search found in this cell.", "The crystal comes out as a metal with its U, which suits insulators: a U favours moments, and an order of charges or orbitals that would open a gap can be missed."]}, "run_times": {"this_property": ["Our DFT code, r²SCAN+U single point with density of states (22 atoms, 196 k-points, 1,014-point k-mesh for the density of states, spin-polarised): 2.0 min on 16 vCPUs (AMD EPYC)."]}}